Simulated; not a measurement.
{"formula": "NbO2", "space_group": "I4_1/a", "property": "the elastic constants, and the bulk, shear and Young's moduli", "method": {"name": "small strains, starting from the crystal as relaxed in vdW-DF2", "program": "VASP 6.6.1", "run_in": "vdW-DF2", "as_run": ["VASP strained the relaxed crystal, in vdW-DF2."], "in_general": "The cell is strained slightly along each independent direction, its atoms are relaxed, and the elastic constants are read from the stresses, in the ground state's own method and magnetic order. The moduli are Hill's means for a dense polycrystal at 0 K. They say how a perfect crystal gives at first, and nothing of when it yields or breaks. Our DFT code, VASP or ABINIT gives the forces and stresses, and our own scripts fit the constants to them. Outside our DFT code they also relax the atoms, and they correct VASP's stress for its cutoff."}, "notes": ["VASP strained the relaxed crystal, in vdW-DF2."], "structure": {"origin_choice": 2, "cell": {"a": 13.991, "c": 6.158}, "sites": [["Nb", "16f", 0.1147, 0.1247, 0.4749], ["Nb", "16f", 0.1251, 0.3841, 0.2211], ["O", "16f", 0.013, 0.3743, -0.01], ["O", "16f", 0.025, 0.3755, 0.5028], ["O", "16f", 0.1249, 0.0233, 0.7488], ["O", "16f", 0.125, 0.0134, 0.2581]], "relaxed_in": "vdW-DF2", "starting_structure": "a measured one from the Crystallography Open Database"}, "values": {"bulk_modulus_in_GPa": 197, "shear_modulus_in_GPa": 82, "Young's_modulus_in_GPa": 215}, "notes_on_the_results": {"notes": ["Elastic constants in GPa (atoms relaxed under strains of about 1%, x along a and y in the plane of a and b): C₁₁ = 329, C₁₂ = 115, C₁₃ = 140, C₃₃ = 322, C₄₄ = 85.9, C₆₆ = 53.1, C₁₆ = −0.3.", "A polycrystal, by Hill's mean: bulk modulus 197 GPa, shear modulus 81.8 GPa, Young's modulus 215 GPa, Poisson's ratio 0.32."]}, "run_times": {"this_calculation": ["The learned potential PET-OMat, finite-difference Hessian to precondition DFT's relaxation, 5 runs (48 atoms): 12 to 41 s each on 4 vCPUs, summing to 2.5 min.", "VASP, vdW-DF2 relaxation in a fixed cell for the elastic constants, 5 runs (48 atoms, 81 k-points): from 25 min (2 steps) to 3.2 h (10 steps) on 32 vCPUs (AMD EPYC), summing to 9.2 h.", "Together these used 294 vCPU-hours."]}}